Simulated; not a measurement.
{"formula": "NiAl", "space_group": "Pm-3m", "property": "dilute substitutional solute", "of": {"solute": "S"}, "method": {"name": "r²SCAN supercell, relaxed in a fixed cell and corrected for its strain", "program": "dft", "known_error": "In pure non-magnetic metals, plain r²SCAN missed 22 measured heats of solution by 0.13 eV on average and up to 0.5, 32 changes of volume by 0.6 Å³ and up to 3.8, with transition metals' the worst, and 18 bindings with a vacancy by 0.07 eV and up to 0.2, and all three heats at saturation were 0.3 to 0.7 eV too high; no compound was checked."}, "notes": ["One atom of S took the place of one of Al or Ni in a supercell of 64 atoms that repeats every 9.9 Å, and the atoms were relaxed in the fixed cell. Each of two unlike sites was calculated.", "No site between the atoms was calculated. Each relaxation kept its starting symmetry, so a lower form with less would have been missed. Zero-point motion and the entropy of vibrations are left out."], "caution": "The crystal's structure or ground state is in some doubt; see the notes after the results.", "values": {"replaces": "Al", "heat_of_solution_from_its_element_eV": 1.52, "chemical_potential_of_the_replaced_atom_for_that_heat_from_its_element_eV": -1.14, "heat_of_solution_at_saturation_eV": 2.83, "change_of_volume_Å3_per_solute_atom": 0.9, "strongest_binding_with_a_neighbouring_vacancy_that_is_not_rare_at_that_chemical_potential_eV": 0.29, "that_vacancy_is_of": "Ni"}, "structure": {"cell": {"a": 2.863}, "sites": [["Ni", "1a", 0, 0, 0], ["Al", "1b", 0.5, 0.5, 0.5]], "relaxed_in": "r²SCAN", "starting_structure": "a measured one from the Crystallography Open Database"}, "ground_state": {"method": "r²SCAN", "program": "dft", "energy_above_hull_meV_per_atom": 0, "magnetic_order": "none"}, "notes_on_the_results": {"notes": ["Its heat of solution on Al is 1.52 eV, counted from orthorhombic S₈ (space group Fddd). That is for the growth of the host that favours the solute most, with a chemical potential, counted from the element at 0 K, of −1.14 eV for Al, in equilibrium with solid Ni₅Al₃ from the Materials Project. It would be 1.69 eV on Ni, in the growth that favours each. So those differences aren't site preferences. In a growth in which the host is poorest in Al, the S prefers the site of Al to that of Ni by 0.79 eV. In a growth in which the host is poorest in Ni, the S prefers the site of Ni to that of Al by 0.45 eV. At saturation the heat on Al is 2.83 eV, with chemical potentials, counted from the elements at 0 K, of −1.31 eV for S and −1.14 eV for Al, in equilibrium with solid Ni₅Al₃ from the Materials Project and solid Al₂S₃ from the Materials Project. The higher that is, the less dissolves.", "Relaxing moves the nearest atoms: 8 Ni by 0.04 Å inwards on average; 6 Al by 0.06 Å outwards on average. By the cell's stress and the host's bulk modulus, each atom of S would swell the crystal by 0.9 Å³, or 8% of a mean atom's volume. No moment was put on the solute.", "Its binding energy with a vacancy of Ni at 2.48 Å is 0.29 eV, so they attract. There the S, which is on Al, moves 0.01 Å away from the empty site. With other neighbours it is 0.66 eV for Al at 2.86 Å. Each is counted from the solute and the vacancy in cells of their own, with every cell corrected for its strain. A lone vacancy takes 0.83 eV on Ni and 1.60 eV on Al, in the growth for which the heat of solution is given. A kind that takes over 0.3 eV more than the cheapest is rare, and its binding doesn't count.", "The remaining notes are on the crystal's structure and ground state.", "Learned potentials relaxed some other structures of this formula and put them higher, and DFT didn't calculate them, so one may still be lower."]}, "run_times": {"this_property": ["Choice of a supercell: 3 s on 16 vCPUs (Intel Xeon).", "r²SCAN single point, 3 runs (2 atoms, 6,912 k-points): 9 to 10 s each on 4 vCPUs (Intel Xeon), summing to 28 s.", "r²SCAN single point, 12 runs: from 23 s (64 atoms, 3×3×3 k-mesh, spin-polarised) to 1.9 min (63 atoms, 6×6×6 k-mesh) on 16 vCPUs, summing to 10 min.", "r²SCAN relaxation in a fixed cell, 12 runs (3×3×3 k-mesh): from 13 s to 66 s (both of those: 63 atoms, 4 steps) on 16 vCPUs, summing to 6.0 min.", "Together these used 4.3 vCPU-hours.", "Its runs, timed or not, include those on the perfect crystal, but not any shared ones behind its elements' energies and its competing phases."]}}